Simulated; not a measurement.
{"formula": "Y3Fe5O12", "space_group": "Ia-3d", "property": "relaxed structure and ground state", "method": {"name": "r²SCAN+D4", "program": "dft", "in_general": "The crystal is relaxed with density functional theory in a plane-wave PAW code, using r²SCAN+D4, with spin. That is r²SCAN, a meta-GGA functional, with the D4 correction for dispersion forces. DFT starts from a learned potential's guess (PET-MAD or PET-OMat) where that lies near the starting structure, and from the starting structure too where the guess goes far. A few collinear magnetic orders are tried wherever a moment survives, and the relaxation keeps the starting symmetry unless such an order lowers it. All this is at 0 K, for perfectly ordered crystals, without zero-point energy, spin–orbit coupling or a Hubbard U. D4 adds an attraction between pairs of atoms, whose strength goes by their elements, their numbers of neighbours and their estimated charges, and a term for triples. For many elements the pairs' strength can change abruptly with the number of neighbours, which put steps of up to 40 meV per atom in the energies of their measured crystals as we scaled the cells. Such steps turned up with Be, Na, Mg, K, Ca, Cr, Mn, Fe, Co, Ni, Rb, Sr, Tc, Ru, Pd, In, Sn, Cs, Ba, Eu, Re, Os, Tl and Pb, though seldom with some of them. Smaller ones, of up to about 7 meV per atom, also turned up with some of the other elements, most often Mo and W."}, "notes": ["The dispersion term of r²SCAN+D4 can change abruptly with an atom's number of neighbours. As we scaled measured crystals' cells, this put steps of up to 39 meV per atom in the energies of some with Fe. We didn't check this crystal or its elements' references for such a step. One could make its cell and energy wrong."], "structure": {"cell": {"a": 12.324}, "sites": [["Y", "24c", 0.125, 0, 0.25], ["Fe", "16a", 0, 0, 0], ["Fe", "24d", 0.375, 0, 0.25], ["O", "96h", 0.0273, 0.0569, 0.6504]], "relaxed_in": "r²SCAN+D4", "starting_structure": "a measured one from the Crystallography Open Database", "before_relaxation": {"space_group": "Ia-3d", "cell": {"a": 12.375}, "sites": [["Y", "24c", 0.125, 0, 0.25], ["Fe", "16a", 0, 0, 0], ["Fe", "24d", 0.375, 0, 0.25], ["O", "96h", 0.0269, 0.057, 0.6501]]}}, "values": {"volume_Å3_per_atom": 11.7, "density_g_per_cm3": 5.24, "formation_energy_eV_per_atom": -2.594, "band_gap_eV": 1.5, "least_direct_gap_eV": 1.63, "magnetic_order": "ferrimagnetic", "net_spin_moment_μB_per_formula_unit": 5.0, "largest_atomic_spin_moment_μB": 3.83}, "measured": ["Measured at an unlisted temperature: a = 12.375 Å (Nakatsuka et al., Acta Crystallographica B, 1995; COD 2101364). The relaxed volume is 1.2% smaller. In the measured cell, the relaxed fractional coordinates put every atom within 0.01 Å of its measured place."], "notes_on_the_results": {"notes": ["Relaxed Y₃Fe₅O₁₂: space group Ia-3d, 80 atoms in the primitive cell, 11.70 Å³ per atom, 5.24 g/cm³", "Neighbours: Y has 8 O (4 at 2.35 and 4 at 2.42 Å). Fe1 has 6 O at 2.01 Å [FeO₆ octahedron, angles 84 to 96°]. Fe2 has 4 O at 1.86 Å [FeO₄ tetrahedron, angles 99 to 115°]. O has 2 Fe at 1.86 and 2.01 Å (126° apart) and 2 Y at 2.35 and 2.42 Å. The shortest Y–Fe distance is 3.08 Å, Fe–Fe 3.44 Å and Y–Y 3.77 Å.", "Formation energy: −2.594 eV per atom, from hcp Y (space group P6_3/mmc, ferromagnetic in r²SCAN+D4, unlike the real metal; the moments lower it by about 40 meV per atom), ferromagnetic bcc Fe (space group Im-3m) and O₂ molecules.", "Magnetism: ferrimagnetic, with a net moment of 5.00 μB per formula unit (μ₀M = 0.249 T). Spins are opposed in all of the Fe1–Fe2 pairs at 3.44 Å and in none of the Fe2–Fe2 pairs at 3.77 Å. The moments within atomic spheres, whose radii are about 0.4 of each atom's shortest bond and so grow with it, are Fe1 −3.83, Fe2 3.56, O 0.08 μB.", "This is the lowest state found from 79 collinear starts. On the structure relaxed from parallel spins, rougher runs with fewer k-points give the states these energies in meV per Fe, by the share of pairs that are opposed: this order (all of Fe1–Fe2 at 3.46 Å, none of Fe2–Fe2 at 3.79 Å and none of Fe1–Fe1 at 5.36 Å), −271; 5/6 of Fe1–Fe2 at 3.46 Å, 1/4 of Fe2–Fe2 at 3.79 Å and 1/4 of Fe1–Fe1 at 5.36 Å, −237; 3/4 of Fe1–Fe2 at 3.46 Å, half of Fe2–Fe2 at 3.79 Å and 5/8 of Fe1–Fe1 at 5.36 Å, −222; parallel, 0. With each relaxed and with the full k-points, this state lies 285 meV per Fe below parallel spins. The list leaves out further states, from −220 up.", "Band gap (r²SCAN+D4): 1.50 eV, from the top of the valence bands at Γ in the majority spin to the bottom of the conduction bands at Γ in the other. The least direct gap within one spin is 1.63 eV, at Γ."]}, "run_times": {"this_calculation": ["The learned potential PET-OMat, first guess at the structure, which DFT may not use (80 atoms): 10 s on 4 vCPUs (Intel Xeon).", "r²SCAN+D4 single point, 83 runs: from 10 s (80 atoms, 3×3×3 k-mesh, light settings) to 10 min (80 atoms, 3×3×3 k-mesh, spin-polarised, light settings) on 16 vCPUs, summing to 3.3 h.", "r²SCAN+D4 relaxation, 2 runs (80 atoms, 3×3×3 k-mesh, spin-polarised): 5.0 min (6 steps) and 6.2 min (5 steps) on 16 vCPUs (Intel Xeon).", "r²SCAN+D4 single point with band energies, 3 runs (80 atoms, 4×4×4 k-mesh, spin-polarised): from 2.1 min to 3.4 min (both of those: bands at 8 k-points) on 16 vCPUs, summing to 8.2 min.", "Together these used 58 vCPU-hours."]}}